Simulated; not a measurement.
{"formula": "SrCaSiO4", "space_group": "P2_1/m", "property": "electric field gradients and quadrupole couplings", "method": {"name": "r²SCAN", "program": "dft", "known_error": "In our tests on 74 crystals, 83 quadrupole couplings of various elements lay typically 10% from the measured ones, and within 25% four times in five, though small ones can be far off."}, "notes": ["The gradients are for atoms at rest. Vzz is the tensor's principal value of largest size. A coupling is the size of eQVzz/h, for the isotope's tabulated quadrupole moment Q (Stone, IAEA, INDC(NDS)-0833, 2021). A site's number counts its element's sites in the structure's order.", "The remaining notes are on the crystal's structure and ground state.", "The gap in r²SCAN is typically 20 to 30% too narrow, by our tests."], "structure": {"cell": {"a": 5.452, "b": 5.612, "c": 6.728, "beta": 108.6}, "sites": [["Sr", "2e", 0.2064, 0.25, 0.4281], ["Ca", "2e", 0.3057, 0.25, 0.9668], ["Si", "2e", 0.746, 0.25, 0.8111], ["O", "2e", 0.9177, 0.25, 0.0575], ["O", "2e", 0.9356, 0.25, 0.6655], ["O", "4f", 0.4523, 0.522, 0.2397]], "relaxed_in": "r²SCAN", "starting_structure": "a calculated one from the Alexandria database"}, "values": {"sites": {"Sr": {"Vzz_1e21_V_per_m2": -6.42, "asymmetry": 0.54, "isotope": "87Sr", "quadrupole_coupling_size_MHz": 47.4, "highest_NQR_line_MHz": 7.7}, "Ca": {"Vzz_1e21_V_per_m2": -2.69, "asymmetry": 0.54, "isotope": "43Ca", "quadrupole_coupling_size_MHz": 2.65, "highest_NQR_line_MHz": 0.551}, "Si": {"Vzz_1e21_V_per_m2": 1.02, "asymmetry": 0.51}, "O1": {"Vzz_1e21_V_per_m2": 3.48, "asymmetry": 0.29, "Vzz_axis": "towards a neighbouring Si", "isotope": "17O", "quadrupole_coupling_size_MHz": 2.16, "highest_NQR_line_MHz": 0.637}, "O2": {"Vzz_1e21_V_per_m2": 3.64, "asymmetry": 0.52, "Vzz_axis": "towards a neighbouring Si", "isotope": "17O", "quadrupole_coupling_size_MHz": 2.26, "highest_NQR_line_MHz": 0.645}, "O3": {"Vzz_1e21_V_per_m2": 3.0, "asymmetry": 0.48, "Vzz_axis": "at 13° to its shortest bond (to Si)", "isotope": "17O", "quadrupole_coupling_size_MHz": 1.86, "highest_NQR_line_MHz": 0.536}}}, "ground_state": {"method": "r²SCAN", "program": "dft", "energy_above_hull_meV_per_atom": 48, "magnetic_order": "none"}, "notes_on_the_results": {"notes": ["By Löwdin's projections, O1's p orbital along the axis of Vzz holds 1.64 electrons, and the two across it 1.74 each on average; O2's p orbital along the axis of Vzz holds 1.64 electrons, and the two across it 1.74 each on average; O3's p orbital along the axis of Vzz holds 1.65 electrons, and the two across it 1.73 each on average. These counts move charge from anions to cations, so they compare only between sites with like neighbours, and to about 0.03 electron. In our tests an imbalance of under 0.2 electron followed the gradient poorly.", "The remaining notes are on the crystal's structure and ground state.", "Another structure of this formula, one from the Materials Project in space group Pna2_1, lies 44 meV per atom below the crystal."]}, "run_times": {"this_property": ["r²SCAN single point with electric field gradients (14 atoms, 192 k-points): 15 s on 4 vCPUs (AMD EPYC).", "r²SCAN single point (14 atoms, 192 k-points): 22 s on 4 vCPUs (AMD EPYC).", "Together these used 2.5 vCPU-minutes."]}}